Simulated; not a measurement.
{"formula": "C14H12ClNO", "space_group": "Pc", "property": "orbital make-up of the electronic states", "method": {"name": "r²SCAN+rVV10, with Löwdin's projections of the states", "program": "our DFT code", "known_error": "In our tests on 61 crystals, our DFT code and VASP agreed within 0.05 eV on a centre and 1 point on a share nine times in ten, but another choice of orbitals often changes a share by 10 to 60% of itself, and typically moves a centre by 0.1 eV, or by 0.3 for an early metal's d and 0.7 for a metal's p."}, "notes": ["Our DFT code projects the states on free atoms' orbitals, made orthogonal by Löwdin's method, and our own script averages over energy, so counts and shares are approximate.", "A shell's centre is the mean energy of the middle 80% of its filled states, over all its element's atoms, and its marks are the means around their 10% and 90% points. Its count includes its share of the bonds, so a formally empty shell has one too.", "Energies are from the valence-band top, and states are counted down to −12 eV. A shell may have gaps between its marks, so its centre is a mean and needn't be a level. Weight in a distant band can pull a mark far out, and the centre too.", "The shares of the highest filled and the lowest empty state are means over any states that are degenerate with them. Those within 0.3 eV can differ, since a flatter band nearby can outweigh that state.", "The rest of the states lies in shells that aren't named, such as most elements' outer s, or in no orbital, as between the atoms.", "The remaining notes are on the crystal's structure and ground state.", "In a crystal of molecules, the gap in r²SCAN+rVV10 was typically 35 to 45% narrower than by G₀W₀ in our tests."], "caution": "Some of these results are doubtful; see the notes after them.", "values": {"filled_shells": {"C 2p": {"electrons_per_atom": 2.8, "centre_eV": -4.97, "lower_mark_eV": -9.5, "upper_mark_eV": -1.1}, "H 1s": {"electrons_per_atom": 0.7, "centre_eV": -5.85, "lower_mark_eV": -10.1, "upper_mark_eV": -3.0}, "O 2p": {"electrons_per_atom": 4.6, "centre_eV": -4.96, "lower_mark_eV": -9.3, "upper_mark_eV": -1.2}, "N 2p": {"electrons_per_atom": 3.5, "centre_eV": -4.16, "lower_mark_eV": -9.0, "upper_mark_eV": -0.9}, "Cl 3p": {"electrons_per_atom": 5.1, "centre_eV": -3.49, "lower_mark_eV": -6.8, "upper_mark_eV": -2.0}}, "shares_within_0.3_eV_of_the_valence_band_top_percent": {"C 2p": 72, "O 2p": 10, "N 2p": 9, "Cl 3p": 5, "H 1s": 2, "the rest": 1}, "shares_within_0.3_eV_of_the_conduction_band_bottom_percent": {"C 2p": 75, "N 2p": 17, "O 2p": 3, "H 1s": 1, "the rest": 3}, "shares_of_the_highest_filled_state_percent": {"C 2p": 70, "O 2p": 13, "Cl 3p": 9, "N 2p": 5, "H 1s": 1, "the rest": 2}, "shares_of_the_lowest_empty_state_percent": {"C 2p": 75, "N 2p": 17, "O 2p": 2, "H 1s": 1, "the rest": 4}}, "structure": {"cell": {"a": 13.714, "b": 6.735, "c": 6.026, "beta": 95.99}, "sites": [["C", "2a", 0, 0.1689, 0], ["C", "2a", 0.0162, 0.3295, 0.4263], ["C", "2a", 0.0917, 0.1874, 0.1189], ["C", "2a", 0.1006, 0.2694, 0.3336], ["C", "2a", 0.2709, 0.3097, 0.3731], ["C", "2a", 0.3652, 0.2864, 0.5005], ["C", "2a", 0.3724, 0.2133, 0.7222], ["C", "2a", 0.4512, 0.322, 0.3997], ["C", "2a", 0.4647, 0.1743, 0.8346], ["C", "2a", 0.5414, 0.2826, 0.5149], ["C", "2a", 0.5489, 0.2086, 0.7321], ["C", "2a", 0.8168, 0.2069, 0.9591], ["C", "2a", 0.9152, 0.2311, 0.0896], ["C", "2a", 0.9251, 0.3122, 0.3042], ["H", "2a", 0.0232, 0.3918, 0.593], ["H", "2a", 0.1562, 0.1321, 0.0495], ["H", "2a", 0.2343, 0.2139, 0.7107], ["H", "2a", 0.2699, 0.3465, 0.196], ["H", "2a", 0.446, 0.3776, 0.2301], ["H", "2a", 0.4694, 0.1147, 1.0022], ["H", "2a", 0.6202, 0.1765, 0.8195], ["H", "2a", 0.7852, 0.061, -0.0105], ["H", "2a", 0.7651, 0.3194, 1.0047], ["H", "2a", 0.8222, 0.2179, 0.78], ["H", "2a", 0.8604, 0.3627, 0.3775], ["H", "2a", 0.9939, 0.1031, 0.8349], ["O", "2a", 0.2923, 0.1798, 0.8249], ["N", "2a", 0.191, 0.2801, 0.4643], ["Cl", "2a", 0.6472, 0.316, 0.3829]], "relaxed_in": "r²SCAN+rVV10", "starting_structure": "a measured one from the Crystallography Open Database"}, "ground_state": {"method": "r²SCAN+rVV10", "program": "our DFT code", "energy_above_hull_meV_per_atom": 226, "magnetic_order": "none"}, "notes_on_the_results": {"notes": ["What a shell has below the lowest energy that is counted, as in the 2s bands of N, O and F, is left out, so its count can be short. That limit may run through a band here, so the marks and centres of H 1s may depend on it.", "The remaining notes are on the crystal's structure and ground state.", "Its volume ends 7% smaller than in the measured structure from which it began. The calculation leaves out thermal and zero-point expansion."]}, "run_times": {"this_property": ["Our DFT code, r²SCAN+rVV10 single point with density of states (58 atoms, 60 k-points, 360-point k-mesh for the density of states): 2.5 min on 16 vCPUs (AMD EPYC)."]}}